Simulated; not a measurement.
{"formula": "PdU2S4", "space_group": "Fdd2", "property": "band gap", "method": {"name": "HSE06, without phonons or spin–orbit coupling", "program": "dft", "known_error": "We have no test on such magnets, and in our tests on four magnetic dioxides of actinides HSE06 missed the measured gap by 0.3 eV on average."}, "notes": ["The least direct gap is taken within one spin.", "HSE06's band edges were sought on its k-mesh, at points where the ground state's bands lie at or near their edges, and where its own levels pointed to a narrower gap. So a place that symmetry doesn't fix is usually taken from those bands, and is only rough.", "HSE06 with spin–orbit coupling isn't set up here for magnets.", "Spin–orbit coupling, which is left out, splits a partly filled f shell, and may change this gap markedly.", "Coordinates of k are in the reciprocal axes of the conventional cell.", "The remaining notes are on the crystal's structure and ground state.", "A partly filled 5f shell has several states in r²SCAN, and a calculation can end in one that is up to 0.1 eV per atom above the lowest, with another gap and another ranking of the magnetic orders.", "The ground state's moments on uranium are the spins alone, without the orbital moments that spin–orbit coupling brings. The real moments on uranium, and their order, may be quite different, or they may vanish.", "r²SCAN puts the filled 5f levels of uranium too high and the empty ones too low, so the real gap may be much wider than r²SCAN's.", "r²SCAN can choose the wrong magnetic order, or give one to a crystal that really has none."], "values": {"band_gap_eV": 1.03, "gap_type": "between opposite spins", "valence_top_at": "Γ", "conduction_bottom_at": "near k = (0, 0.67, 0)", "least_direct_gap_eV": 1.11, "least_direct_gap_at": "Γ", "band_gap_with_spin_orbit_eV": null}, "structure": {"cell": {"a": 10.788, "b": 13.202, "c": 8.473}, "sites": [["Pd", "8a", 0, 0, 0], ["U", "16b", 0.0452, 0.2255, 0.8902], ["S", "16b", 0.0295, 0.1258, 0.6029], ["S", "16b", 0.0828, 0.1388, 0.1846]], "relaxed_in": "r²SCAN", "starting_structure": "a measured one from the Crystallography Open Database"}, "ground_state": {"method": "r²SCAN", "program": "dft", "energy_above_hull_meV_per_atom": 0, "band_gap_eV": 0.11, "band_gap_with_spin_orbit_eV": 0.0, "magnetic_order": "ferromagnetic"}, "notes_on_the_results": {"notes": ["The valence top is in the minority spin, and the conduction bottom in the other."]}, "run_times": {"this_property": ["HSE06 single point with band energies (14 atoms, 3×3×3 k-mesh, bands at 4 k-points, spin-polarised): 21 min on 16 vCPUs (AMD EPYC).", "PBEsol+U single point, 2 runs (14 atoms, 16 k-points, spin-polarised): 28 s to 3.7 min each on 4 vCPUs (AMD EPYC).", "PBEsol+U search for the lowest filling of the orbitals (14 atoms, 16 k-points, spin-polarised, light settings): 5.8 min on 4 vCPUs (AMD EPYC).", "HSE06 single point with band energies, with its SCF unconverged, 2 runs (14 atoms, 3×3×3 k-mesh, bands at 4 k-points, spin-polarised): 1.7 to 2.8 min each on 16 vCPUs (AMD EPYC).", "Together these used 7.4 vCPU-hours."]}}